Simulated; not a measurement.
{"subject": "Diffusion of one Ta adatom on Rh(111)", "series": ["Adatoms on Rh(111), in which the adatom changes", "Ta adatoms on metals' close-packed faces, in which the substrate's metal changes"], "substrate": "The cell has Rh₆₄ and one adatom, in 10.69 × 10.69 Å at 60°, and is 22.1 Å high. It was cut from the fcc crystal (a = 3.780 Å in PBEsol), with close-packed rows along x, and its lowest 32 atoms are held. The clean slab was relaxed in each semilocal method, also from one random shake, which found nothing lower by over 0.02 eV. No other reconstruction was tried, whatever the real face does.", "method": {"PBEsol": "Plane-wave PAW in the DFT code, with a cutoff of 420 eV (the middle of a smooth one), 3 × 3 k-points centred on Γ, Gaussian smearing of 0.15 eV extrapolated to zero, and a dipole correction. Sites and saddles were run without spin, unless a test of each found a lower magnetic state. Each site and saddle is converged to 0.03 eV/Å on DFT's own forces, and each saddle's DFT curvature along its path is negative or nearly zero, unless a doubt says otherwise. Forces had an SCF tolerance of 1e-6 eV an atom, which is looser than the default. Each energy had the default, and the program's search for lower electronic states. In a magnetic slab that search keeps the order of the slab's moments.", "r²SCAN+rVV10": "Converged in the same way at its own lattice constant (+0.2%), with a cutoff of 450 eV. Its points began at PBEsol's, and it had no search of its own for other sites or paths.", "RPBE": "Converged in the same way at its own lattice constant (+1.9%), with a cutoff of 420 eV. Its points began at PBEsol's, and it had no search of its own for other sites or paths.", "search": "The learned potential PET-MAD-S v1.6.0, corrected to this case's 11 PBEsol points, proposed the structures. From 6 unlike places it found 2 sites and traced 2 paths between sites, and 4 exchanges with one surface atom, of which DFT followed the lowest if it came within about 0.6 eV of the hops. Every energy here is DFT's, but which sites a saddle joins, and the stability of each point in other directions, rest on that corrected potential. An exchange that DFT didn't follow can still end far below the adatom's lowest site.", "left_out": "The energies have no zero-point or thermal part, and no spin–orbit coupling. The cell is neutral, and the surface has no defects but those named."}, "known_errors": ["Against 87 measured barriers on flat faces, mostly of metals, r²SCAN+rVV10's median error is 26% (0.08 eV), more often too high than too low, which misses our mark of 20%. Between cases that share an adatom or a substrate and differ by over 0.1 eV, it has the right order in 169 of 186 pairs, with a mean error of 47% of the mean difference. The measurements have errors too, and those of different laboratories sometimes differ severalfold. On the 67 that all three have, the median errors are 25% in r²SCAN+rVV10, 26% in PBEsol and 19% in RPBE.", "Against 26 measured adsorption energies of metal atoms, nearly all on metals, r²SCAN+rVV10's median error is 26% (0.53 eV; always guessing the measured median gives 15%), and it binds too strongly in 21. That misses our mark of 10%.", "A harder search from other starts, begun on another potential, was made for 24 random cases of this sort. It changed none of 31 barriers by over 0.03 eV, and 2 more had a value in only one of the searches. Rearranged structures are only met by chance, and it met one over 0.1 eV below the usual search's lowest in 1 of those cases. In one its lowest site was 1.6 eV (20%) higher.", "In 15 random cases on flat metals, two more layers with a finer k-mesh and more vacuum changed barriers by a mean of 0.01 eV (2% of their mean size) and at most 0.03 eV, and adsorption energies by a mean of 0.04 eV (1% or less of their mean size) and at most 0.14 eV. In 1 case the larger cell gave no barrier. In one more the two cells' lowest sites were unlike structures, 2.8 eV apart.", "In 11 random cases on flat metals, a wider cell changed barriers by a mean of 0.01 eV (3% of their mean size) and at most 0.07 eV, and adsorption energies by a mean of 0.04 eV (1% of their mean size) and at most 0.11 eV. In one more the two cells' lowest sites were unlike structures, 1.1 eV apart."], "meanings": "An adsorption energy is from the clean slab and the free atom, and is negative where the atom binds. A barrier for hopping is the highest saddle on the lowest route that was found from the adatom's lowest site to a copy of it, less that site's energy. A structure counts as rearranged, and not as a site, if an atom of the slab has left its place, or if the adatom lies over 2 Å below where it would touch the slab from above (by covalent radii).", "doubts": ["Some of these results are doubtful; see the notes after them."], "energies_eV": {"barrier for hopping, in the easiest direction": {"PBEsol": 0.415, "r²SCAN+rVV10": 0.417, "RPBE": 0.385}, "adsorption energy": {"PBEsol": -8.699, "r²SCAN+rVV10": -8.084, "RPBE": -7.262}}, "agreement_between_methods": ["The barrier for hopping spans 0.032 eV among these 3 methods, or 8% of their mean size.", "The adsorption energy spans 1.437 eV among these 3 methods, or 18% of their mean size.", "They agree on the sign of each energy that more than one of them gives."], "rates_per_second": {"about": "At 25, 100, 250 and 400 °C, for crossing one copy of that saddle from the site that its barrier counts from, by transition-state theory with no tunnelling or recrossing. Every method takes PBEsol's prefactors, which treat the adatom alone, on a held slab, as a quantum harmonic oscillator. The prefactors haven't been checked against measurements, and an error of 0.1 eV in a barrier changes a rate 49-fold at 25 °C and 5.6-fold at 400 °C.", "hopping, in the easiest direction": {"prefactor": "2.3e12, 2.3e12, 2.3e12, 2.3e12 (from vibrations of 2.9, 2.9 and 5.8 THz at the site, and 3.7 and 5.7 THz across the saddle)", "PBEsol": "2.2e5, 5.7e6, 2.3e8, 1.8e9", "r²SCAN+rVV10": "2.1e5, 5.4e6, 2.2e8, 1.7e9", "RPBE": "7.2e5, 1.5e7, 4.5e8, 3.0e9", "fastest_over_slowest": "3.5, 2.7, 2, 1.7"}}, "routes_in_PBEsol": {"barrier for hopping, in the easiest direction": "Routes of this height span the whole plane. On the corrected potential one of them has 2 moves, of 1.5 and 1.5 Å, and advances by (1.3, 2.3) Å."}, "sites_and_saddles_in_PBEsol": {"lowest site": {"place": "an hcp hollow (above an atom of the second layer)", "nearest_neighbours_A": "3 Rh at 2.32", "height_over_the_clean_slab's_outermost_atom_A": 1.73, "most_displaced_atom_of_the_slab": "Rh, by 0.14 Å", "adatom's_Bader_charge_e": 1.04, "adatom's_Hirshfeld_moment_muB": 0.0, "change_in_the_work_function_eV": -0.93, "atoms_around_the_adatom_A": "Ta 0.00 0.00 0.00; Rh 0.00 -1.65 -1.64; Rh 1.43 0.82 -1.64; Rh -1.43 0.82 -1.64; Rh 2.69 -1.55 -1.71; Rh 0.00 3.11 -1.71; Rh -2.69 -1.55 -1.71; Rh 0.00 0.00 -3.87"}, "saddle of the hop": {"energy_over_the_lowest_site_eV": 0.415, "place": "a bridge", "nearest_neighbours_A": "2 Rh at 2.26, 1 Rh at 2.64", "height_over_the_clean_slab's_outermost_atom_A": 1.71, "most_displaced_atom_of_the_slab": "Rh, by 0.19 Å", "adatom's_Bader_charge_e": 1.03, "adatom's_Hirshfeld_moment_muB": 0.0, "change_in_the_work_function_eV": -0.9, "adatom's_rough_share_of_the_motion_along_the_path": 0.9, "atoms_around_the_adatom_A": "Ta 0.00 0.00 0.00; Rh 0.66 1.36 -1.68; Rh -0.85 -1.25 -1.68; Rh 1.86 -1.07 -1.53; Rh -2.09 1.20 -1.60; Rh 0.57 -3.46 -1.70; Rh 3.28 1.24 -1.70; Rh -0.78 0.45 -3.85; Rh -3.49 -1.11 -1.71; Rh -0.78 3.57 -1.71"}, "other site 1": {"energy_over_the_lowest_site_eV": 0.231, "place": "an fcc hollow (above no atom of the second layer)", "nearest_neighbours_A": "3 Rh at 2.32", "height_over_the_clean_slab's_outermost_atom_A": 1.78, "most_displaced_atom_of_the_slab": "Rh, by 0.16 Å", "adatom's_Bader_charge_e": 1.04, "adatom's_Hirshfeld_moment_muB": 0.0, "change_in_the_work_function_eV": -0.92, "atoms_around_the_adatom_A": "Ta 0.00 0.00 0.00; Rh -1.42 -0.82 -1.65; Rh 0.00 1.64 -1.65; Rh 1.42 -0.82 -1.65; Rh -2.70 1.56 -1.76; Rh 0.00 -3.12 -1.75; Rh 2.70 1.56 -1.76"}}, "clean_surface": {"work_function_eV": {"PBEsol": 5.29, "r²SCAN+rVV10": 5.21, "RPBE": 4.95}, "top_layer's_d_band_centre_from_the_Fermi_level_eV": {"PBEsol": {"Rh": -1.87}}, "largest_Hirshfeld_moment_of_an_atom_muB": {"PBEsol": 0.0, "r²SCAN+rVV10": 0.5, "RPBE": 0.0}}, "free_atom": {"moment_muB": {"PBEsol": 3.0, "r²SCAN+rVV10": 3.0, "RPBE": 3.0}}, "notes_on_the_results": {"doubts": ["The clean slab is magnetic in r²SCAN+rVV10 (up to 0.50 μB on an atom), but not in PBEsol and RPBE. That magnetism may be an error of the functional, which its values then carry."]}, "run_times": ["r²SCAN+rVV10 relaxation of a bulk metal in the DFT code (1 atoms): 9 s on 8 vCPUs (AMD EPYC).", "r²SCAN+rVV10 relaxation of a clean slab (64 atoms): 1,197 s on 16 vCPUs (AMD EPYC).", "PBEsol relaxation of a bulk metal in the DFT code (1 atoms): 8 s on 8 vCPUs (AMD EPYC).", "PBEsol relaxation of a clean slab, 2 runs (64 atoms): 31 to 162 s each on 16 vCPUs (AMD EPYC).", "search for sites and paths on the learned potential PET-MAD-S v1.6.0 (65 atoms): 171 s on 8 vCPUs (AMD EPYC).", "PBEsol single points that steer the search in the DFT code, 2 runs (65 atoms): 116 to 270 s each on 16 vCPUs (AMD EPYC, AMD EPYC 9755).", "search for sites and paths on the learned potential PET-MAD-S v1.6.0, corrected to the DFT points so far, 2 runs (65 atoms): 200 to 279 s each on 8 vCPUs (AMD EPYC).", "PBEsol points that settle a minimum, and its search for lower states, in the DFT code, 2 runs (65 atoms): 363 to 679 s each on 16 vCPUs (AMD EPYC, Intel Xeon).", "PBEsol points that settle a saddle, and its search for lower states, in the DFT code (65 atoms): 316 s on 16 vCPUs (AMD EPYC).", "PBEsol single point of a clean slab, with the search for lower states, in the DFT code (64 atoms): 168 s on 16 vCPUs (AMD EPYC).", "PBEsol states of a free atom in the DFT code (1 atoms): 16 s on 8 vCPUs (AMD EPYC).", "PBEsol single points for the adatom's vibrations in the DFT code, 2 runs (65 atoms): 209 to 219 s each on 16 vCPUs (AMD EPYC 9755).", "r²SCAN+rVV10 single point of a clean slab, with the search for lower states, in the DFT code (64 atoms): 282 s on 16 vCPUs (AMD EPYC).", "r²SCAN+rVV10 states of a free atom in the DFT code (1 atoms): 49 s on 8 vCPUs (AMD EPYC).", "r²SCAN+rVV10 points that settle a minimum, and its search for lower states, in the DFT code, 2 runs (65 atoms): 609 to 719 s each on 16 vCPUs (AMD EPYC, Intel Xeon).", "r²SCAN+rVV10 points that settle a saddle, and its search for lower states, in the DFT code (65 atoms): 1,176 s on 16 vCPUs (Intel Xeon).", "RPBE relaxation of a bulk metal in the DFT code (1 atoms): 8 s on 8 vCPUs (AMD EPYC).", "RPBE relaxation of a clean slab, 2 runs (64 atoms): 42 to 255 s each on 16 vCPUs (AMD EPYC).", "RPBE single point of a clean slab, with the search for lower states, in the DFT code (64 atoms): 211 s on 16 vCPUs (AMD EPYC).", "RPBE states of a free atom in the DFT code (1 atoms): 17 s on 8 vCPUs (AMD EPYC).", "RPBE points that settle a minimum, and its search for lower states, in the DFT code, 2 runs (65 atoms): 251 to 347 s each on 16 vCPUs (AMD EPYC).", "RPBE points that settle a saddle, and its search for lower states, in the DFT code (65 atoms): 466 s on 16 vCPUs (AMD EPYC)."]}